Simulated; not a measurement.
{"formula": "MnO2", "space_group": "P4_2/mnm", "property": "Bader charges", "method": {"name": "r²SCAN+U (U = 1.7 eV on Mn), with Bader's analysis of the density", "program": "our DFT code", "known_error": "In our tests on over 100 crystals, our DFT code's and VASP's mean charges of an element differed by 0.01 e in the median, and by about 0.3 e at most, in perchlorates, where our DFT code's match a calculation with all the electrons."}, "notes": ["A Bader charge is not an oxidation state: in a salt it's usually smaller, and in an alloy it also counts how the atoms share the space.", "Our own script averages the atoms' charges, and gives any maximum of the density on a bond between two like atoms of a non-metal or metalloid to those atoms.", "The remaining notes are on the crystal's structure and ground state.", "In our tests on oxides, the gap in r²SCAN with a U missed measured ones by 0.5 eV on average, and was about as often too wide as too narrow.", "r²SCAN+U can choose the wrong magnetic order, or give one to a crystal that really has none."], "structure": {"cell": {"a": 4.387, "c": 2.879}, "sites": [["Mn", "2a", 0, 0, 0], ["O", "4f", 0.3052, 0.3052, 0]], "relaxed_in": "r²SCAN+U (U = 1.7 eV on Mn)", "starting_structure": "a calculated one from the Materials Project"}, "values": {"mean_charges_e": {"Mn": 2.07, "O": -1.03}, "mean_basin_volumes_Å3": {"Mn": 6.5, "O": 10.6}}, "ground_state": {"method": "r²SCAN+U", "program": "our DFT code", "energy_above_hull_meV_per_atom": 0, "magnetic_order": "antiferromagnetic"}, "notes_on_the_results": {"notes": ["The remaining notes are on the crystal's structure and ground state.", "The crystal's relaxation began in space group Pnnm with 6 atoms in the primitive cell, and ended within 0.03 Å of the higher symmetry of space group P4_2/mnm."]}, "run_times": {"this_property": ["Our DFT code, r²SCAN+U single point with Bader charges (6 atoms, 896 k-points, spin-polarised): 53 s on 4 vCPUs (AMD EPYC)."]}}